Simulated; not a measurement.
{"formula": "Ag3PS4", "space_group": "Pmn2_1", "property": "Seebeck coefficient against doping and temperature", "of": {"carriers": "holes"}, "method": {"name": "Boltzmann equation at a constant relaxation time, on r²SCAN's bands with spin–orbit coupling", "program": "The DFT code and BoltzTraP2 26.3.1", "known_error": "In our only tests with gaps over 1 eV in r²SCAN, on three oxides and TiCoSb, whose gaps reach 2.2 eV, it fell short of all 14 measured coefficients, typically by a third."}, "notes": ["BoltzTraP2 interpolated the bands from 100 k-points that symmetry leaves distinct, and misses further points near the edges by about 2 meV.", "Each mass is that of one parabolic band with as many holes and the same conductivity or Seebeck coefficient.", "The values without an axis are for grains of all orientations side by side.", "While one sign of carrier conducts, the coefficient depends on how the relaxation time changes with energy, and not on its length. The second set of values has scattering in proportion to the density of states, which in doped crystals missed measurements by more, nearly always falling short, and sometimes had the wrong sign.", "The highest power factor is sought among the dopings of 10¹⁷ to 10²¹ per cm³ that give the coefficient the carriers' own sign, and leave the Fermi level within 0.5 eV of the gap.", "Doping only moves the Fermi level in the static crystal's bands, which is crude at 10²¹ per cm³. Phonon drag and polarons are left out, and whether the crystal can be so doped or so heated isn't calculated.", "The remaining notes are on the crystal's structure and ground state.", "r²SCAN puts Cu's and Ag's filled d levels too high, so such a compound's gap is typically 0.6 to 1.1 eV too narrow, and can close."], "caution": "Some of these results are doubtful; see the notes after them.", "structure": {"cell": {"a": 7.638, "b": 6.907, "c": 6.51}, "sites": [["Ag", "2a", 0, 0.1479, 0], ["Ag", "4b", 0.2234, 0.2996, 0.4452], ["P", "2a", 0, 0.8054, 0.4688], ["S", "2a", 0, 0.0763, 0.6011], ["S", "2a", 0, 0.8084, 0.1543], ["S", "4b", 0.2202, 0.6568, 0.567]], "relaxed_in": "r²SCAN", "starting_structure": "a measured one from the Crystallography Open Database"}, "values": {"net_doping_per_cm3": [1e+18, 1e+19, 1e+20, 1e+21], "seebeck_coefficient_microvolt_per_K": {"300 K": [514, 318, 142, 44], "600 K": [617, 420, 230, 88], "900 K": [683, 485, 292, 126]}, "seebeck_coefficient_with_scattering_by_density_of_states_microvolt_per_K": {"300 K": [452, 258, 88, -9], "600 K": [544, 346, 157, 8], "900 K": [601, 405, 211, 40]}, "seebeck_coefficient_by_axis_microvolt_per_K": {"a": {"300 K": [518, 322, 146, 54], "600 K": [625, 428, 239, 92], "900 K": [687, 490, 295, 122]}, "b": {"300 K": [506, 310, 132, 14], "600 K": [596, 399, 208, 72], "900 K": [666, 469, 276, 126]}, "c": {"300 K": [517, 322, 148, 35], "600 K": [624, 426, 237, 87], "900 K": [694, 497, 303, 142]}}, "conductivity_over_relaxation_time_1e18_per_ohm_m_s": {"300 K": [0.026, 0.26, 2.4, 15], "600 K": [0.021, 0.21, 1.9, 13], "900 K": [0.015, 0.15, 1.5, 11]}, "conductivity_over_relaxation_time_by_axis_1e18_per_ohm_m_s": {"a": {"300 K": [0.047, 0.46, 4.4, 30], "600 K": [0.038, 0.38, 3.6, 26], "900 K": [0.029, 0.29, 2.8, 21]}, "b": {"300 K": [0.023, 0.23, 2.1, 8.1], "600 K": [0.017, 0.16, 1.5, 7.5], "900 K": [0.011, 0.11, 1.0, 6.7]}, "c": {"300 K": [0.0091, 0.09, 0.85, 6.0], "600 K": [0.0075, 0.075, 0.71, 4.9], "900 K": [0.0058, 0.058, 0.56, 4.2]}}, "undoped_seebeck_coefficient_microvolt_per_K": {"900 K": -634}, "undoped_seebeck_coefficient_with_scattering_by_density_of_states_microvolt_per_K": {"900 K": -850}, "undoped_seebeck_coefficient_by_axis_microvolt_per_K": {"a": {"900 K": -488}, "b": {"900 K": -715}, "c": {"900 K": -777}}, "undoped_conductivity_over_relaxation_time_1e18_per_ohm_m_s": {"900 K": 0.00043}, "undoped_conductivity_over_relaxation_time_by_axis_1e18_per_ohm_m_s": {"a": {"900 K": 0.00055}, "b": {"900 K": 0.00042}, "c": {"900 K": 0.00032}}, "undoped_carriers_of_each_sign_per_cm3": {"900 K": 4000000000000000.0}, "fermi_level_below_the_valence_band_top_eV": {"300 K": [-0.09, -0.03, 0.05, 0.22], "600 K": [-0.24, -0.12, 0.01, 0.19], "900 K": [-0.43, -0.25, -0.07, 0.15]}, "conductivity_mass_in_electron_masses": {"300 K": [1.1, 1.1, 1.2, 1.9], "600 K": [1.4, 1.4, 1.4, 2.2], "900 K": [1.8, 1.8, 1.9, 2.6]}, "seebeck_mass_in_electron_masses": {"300 K": [1.2, 1.2, 1.2, 1.5], "600 K": [1.3, 1.3, 1.3, 1.5], "900 K": [1.5, 1.5, 1.5, 1.6]}, "highest_power_factor_over_relaxation_time_1e10_W_per_m_K2_s": {"300 K": 4.9, "600 K": 12, "900 K": 18}, "doping_at_that_power_factor_per_cm3": {"300 K": 1e+20, "600 K": 3e+20, "900 K": 5e+20}, "seebeck_coefficient_at_that_power_factor_microvolt_per_K": {"300 K": 137, "600 K": 150, "900 K": 165}, "gap_of_these_bands_eV": 1.52}, "ground_state": {"method": "r²SCAN", "program": "dft", "energy_above_hull_meV_per_atom": 0, "magnetic_order": "none"}, "notes_on_the_results": {"notes": ["The bands have a gap of 1.52 eV, against a gap of 1.52 eV without spin–orbit coupling.", "Within 0.3 eV of their top, the valence bands have maxima at Γ (one valley), at the zone-boundary point k = (0, 0.5, 0) (one valley, with one spin, 0.20 eV lower), at the zone-boundary point k = (0, 0, 0.5) (one valley, with one spin, 0.28 eV lower) and at Γ (one valley, 0.29 eV lower). Here k is in the reciprocal axes of the conventional cell. Valleys with a barrier of under 15 meV between them count as one. Where the coupling parts the spins, a valley that is named for a point may lie beside it.", "The undoped values hang on the gap, and the coefficient above all on the assumption that electrons and holes have the same relaxation time. At 900 K they hold only for a perfect crystal, since a real one's defects can outnumber so few carriers. At 900 K the coefficient can be tens of μV/K off, since the sums count no state over 18 kT from the Fermi level. At 300 and 600 K the gap is too wide for the sums to give them."]}, "run_times": {"this_property": ["r²SCAN+SOC single point with band energies, 3 runs (16 atoms, 36 k-points): from 90 s (bands at 32 k-points) to 3.8 min (bands at 66 k-points) on 16 vCPUs, summing to 6.8 min.", "BoltzTraP2, band interpolation and Boltzmann transport (16 atoms, 22 bands, 100 irreducible k-points): 3 s on 4 vCPUs (AMD EPYC).", "BoltzTraP2, band interpolation and search for valleys (16 atoms, 22 bands, 100 irreducible k-points): 2 s on 4 vCPUs (AMD EPYC).", "Together these used 1.8 vCPU-hours."]}}